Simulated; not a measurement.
{"film": "amorphous In–Ga oxide (In:Ga = 2:1)", "defect": "one N in place of an O", "series": "N atoms in place of O in amorphous In–Ga oxide (In:Ga = 2:1), from site to site", "method": "Plane-wave PAW DFT in our DFT code, at the one k-point (¼, ¼, ¼) and at the film's own fixed lattice. r²SCAN found the structures, with the middle of a smooth cutoff at 330 eV in the searches and then at 540 eV. HSE06, DD-PBE0 and HISS are single points at those structures, at 510 eV. DD-PBE0 has 1/ε∞ = 0.259 of exact exchange, by the film's calculated ε∞, and HISS is a double range-separated hybrid. An even number of electrons was relaxed without spin, and then tested for a lower magnetic state in r²SCAN, but not in the hybrids. \"HSE06, relaxed\" is no single point, but has each structure converged again in HSE06. At each charge DFT relaxed starting structures about the site. Where a first round of those gave a form of the wanted sort, with an even number of electrons, a learned potential proposed more. The lowest form of that sort was taken, which needn't be the lowest in the cell. Where hops were searched, it then settled, step by step, into any lower minimum that it reaches with its charge kept, either over less than 0.2 eV or, if that minimum is no hop away, by a way no higher than its lowest hop. The film wasn't annealed about it. At −1 it's the ion N³⁻ at the chosen O's site, or within 2.5 Å of it. At 0 that N has one hole, and at +1 it's bonded to a neighbouring O, wherever the two then lie. A lone N with two holes, or one that is bonded to several O, wasn't searched. A single hole counts as trapped if two atoms have at least 0.45 of its spin in r²SCAN, by Hirshfeld's moments. r²SCAN tends to spread a hole, and to distort the film too little about it. It may find none where a hybrid would, and the hybrids' single points may bind one too weakly. That, or a missed form, would make the correlation energy U too low. A formation energy has the Fermi level at the same method's conduction edge, counts N from ½N₂ and O from ½O₂ at rest, and has Kumagai and Oba's correction for a charge's images. A level (q/q′) is the Fermi level at which those charges' lowest forms tie. Unless they say otherwise, levels are counted from the same method's conduction edge in the perfect cell, with its atoms at rest, so a positive one is in the band. The valence edge is that cell's highest filled level, and a level under it means that the holes would rather be in the band. Two charges' forms may lie at different places, and what is calculated from both then includes the energy of that move. The edges are from a 2×2×2 mesh through Γ. Electrons that spread over more than a quarter of the atoms are the band's, and give no value. Atoms' charges and spins, lengths and harmonic wavenumbers are r²SCAN's, the last with all but the defect's own atoms held. A free energy adds the ideal gases, those atoms' modes and an O₂'s spin states, less the chosen O's three modes for each O of the film that those atoms include or replace, and no other change in the film's vibrations or edges. To see whether the glass itself had relaxed, each of r²SCAN's forms was undone and relaxed, which can miss a gain. A form one hop away wasn't, and may include one. It's the end of a hop that was recorded, and others may end lower. In, Ga and Zn count as bonded to O, F or N within 2.65, 2.35 and 2.5 Å, and to Cl within 0.35 more. Two anions are bonded within 2.1 Å, or 2.3 with Cl. A metal's count of O leaves out an added O₂. Its bond to O is broken or made if it passes that length by 0.15 Å on both sides. Coordinates are in Å from the middle of the defect's anions, or from the O that has most of a lone hole, as are a form's distances to the chosen site and to other forms. The film's change leaves out any atom that is added or taken out, with its bonds.", "film's_making": "The film is modelled by 8 cubic, periodic and stoichiometric cells of 180 atoms, with no surface and no hydrogen of their own. A learned potential cooled each from a melt, at 10 K/ps from 1,900 to 700 K, at no pressure. r²SCAN relaxed the cells to zero pressure, though a cube keeps a shear stress of about 1 GPa, and aged them: it put a vacancy (neutral, and +2) or a proton at each O, or a hydride beside each metal atom, relaxed, undid that and relaxed again, and kept any form that was over 0.04 eV lower with no O–O or metal–metal bond. A wider search can still find lower ones. A sputtered or ALD film isn't made so, and its structure may differ.", "known_errors": "At 30 sites of ten such defects in three compositions, r²SCAN's search was repeated with up to twice the starts and other random shakes. Of their 55 forms, 51 kept their energy within 0.05 eV. The other four differed by 0.3 to 0.5 eV (20 to 35% of r²SCAN's mean gap), two each way, so a search can miss a lower form. In cells four times as large, relaxed again in r²SCAN at the lower cutoff and with no new search, 55 formation energies moved by 0.13 eV, and 39 levels by 0.12 (root mean squares; both about 9% of that gap). Those of charged added O, of two holes and of two trapped electrons moved by up to 0.5. At the same structures, 16 r²SCAN levels differed in VASP by 0.04 eV, and 47 formation energies by 0.08 (root mean squares; 3 and 6% of that gap). From each method's conduction edge, 27 two-electron levels of added O, and of N, F or Cl in an O's place, lay on average 0.60 eV higher in r²SCAN than in the RPA with G₀W₀'s edge, and 0.42 higher in HSE06 (20 and 14% of G₀W₀'s gap). DD-PBE0's and HISS's differed from the RPA's by 2 and 4% of it (root mean squares).", "lab_check": "No energy or level of this defect in an amorphous film was compared with a measurement, so those and their trends with composition are unchecked. In crystals, the enthalpies of making Zn₃N₂, GaN and InN from their metals' oxides and N₂, with O₂ given off, were compared with measured ones, at 298 K and with r²SCAN's harmonic modes. HSE06's were 8% too low (0.39 eV for each N; a root mean square), which misses our bar of 0.2 eV, DD-PBE0's 8%, r²SCAN's 6% and HISS's 3%. HSE06's changes between metals were off by 22% of the measured changes, within our bar of 50%. In crystalline ZnO, the (0/−1) level's depth under the conduction edge was compared with a measured optical threshold. HSE06's was 45% too shallow (0.95 eV), which misses our bar of 0.3 eV, r²SCAN's 72%, DD-PBE0's 30% and HISS's 27%, though a threshold can overstate a level's depth. There HSE06 puts most of the neutral form's hole on N, as is observed. The level's change between oxides is unchecked. HSE06's gap of amorphous InGaZnO₄ is 21% under measured ones, and DD-PBE0's and HISS's are 8 to 9% over.", "cell": {"atoms": "In48 Ga24 O108", "side_Å": 13.19, "film's_density_g/cm³": 6.44}, "site": "cell 3, site 124 (In2Ga), an O that was chosen at random, apart from its cell's others", "that_O_in_the_perfect_film": {"its_metals_(and_how_many_O_each_has)": "Ga at 1.90 Å (6 O), In at 2.03 Å (5 O), In at 2.18 Å (6 O)", "Bader_charge_e": -1.28, "electron's_potential_energy_over_the_mean_at_O_eV": 0.45, "atoms_within_3.5_Å_of_it_xyz": "O 0.00 0.00 0.00; Ga 0.28 -0.72 1.73; In -1.14 1.67 -0.16; In 2.06 0.69 -0.19; O 0.85 2.48 -0.71; O 0.68 -2.52 0.87; O 2.22 -0.15 1.67; O -0.12 0.88 2.81; O -1.53 -1.53 2.00; O -1.05 -2.35 -1.63; O -2.33 0.99 -1.81; O 2.81 -1.16 -1.12; In -1.58 -0.72 -2.88; In -1.37 -3.07 0.38; O -2.85 1.31 1.34"}, "cell's_gap_eV": {"r²SCAN": 1.37, "HSE06": 2.39, "DD-PBE0": 3.17, "HISS": 3.37, "HSE06, relaxed": 2.44}, "calculated_static_permittivity_in_the_correction": 14.8, "charges": [{"charge": "+1", "starting_structures": "33", "it_is": "N bonded to an O", "bonds": ["O–N at 1.515 Å"], "its_anions": [{"atom": "O", "its_metals_(and_how_many_O_each_has)": "In at 2.22 Å (6 O), In at 2.50 Å (6 O)", "Bader_charge_e": -0.87}, {"atom": "N", "its_metals_(and_how_many_O_each_has)": "Ga at 2.05 Å (5 O), In at 2.16 Å (4 O), In at 2.32 Å (5 O)", "Bader_charge_e": -0.89}], "from_the_chosen_site_Å": 1.18, "film's_change": {"furthest_move": "O by 1.16 Å", "move_over_0.5_Å": "1 O"}, "atoms_within_3.5_Å_xyz": "O -0.26 -0.56 -0.44; N 0.26 0.56 0.44; Ga 0.54 0.03 2.40; In -1.23 0.29 -2.24; In -0.83 2.43 0.51; O 0.98 -1.78 1.68; In 2.41 1.42 0.50; In -1.07 -2.35 1.36; In 0.91 -2.14 -1.98; O -2.07 1.99 -1.26; O -1.30 -0.73 2.79; O 3.20 -0.41 -0.39; O 0.50 1.24 -3.02; Ga 2.74 -1.89 0.67; O 1.19 3.21 0.11", "its_own_atoms'_wavenumbers_cm⁻¹": [755, 582, 433, 396, 306, 236], "highest_filled_Kohn–Sham_level,_where_it's_over_the_valence_edge_and_lies_at_the_defect,_from_the_conduction_edge_eV": {"r²SCAN": -0.93, "HSE06": -1.81, "DD-PBE0": -2.58, "HISS": -2.68, "HSE06, relaxed": -1.69}, "formation_energy_eV": {"r²SCAN": 4.76, "HSE06": 4.87, "DD-PBE0": 5.23, "HISS": 5.57, "HSE06, relaxed": 4.89}, "of_which_the_images'_correction_in_r²SCAN_eV": 0.12, "to_add_for_a_free_energy_eV": {"against": "1 bar of N₂ and 0.2 bar of O₂"}}, {"charge": "0", "starting_structures": "7, of which 1 shared their charge with a band, or had no bond to hold it", "its_anions": [{"atom": "N", "its_metals_(and_how_many_O_each_has)": "Ga at 1.94 Å (5 O), In at 2.08 Å (4 O), In at 2.19 Å (5 O)", "Bader_charge_e": -1.14, "spin": 0.74}], "atoms_with_at_least_0.1_of_the_hole's_spin": [{"atom": "N", "its_metals_(and_how_many_O_each_has)": "Ga at 1.94 Å (5 O), In at 2.08 Å (4 O), In at 2.19 Å (5 O)", "Bader_charge_e": -1.14, "spin": 0.74, "is_the_defect's_own_atom": true}], "from_the_chosen_site_Å": 0.07, "film's_change": {"furthest_move": "O by 0.26 Å"}, "atoms_within_3.5_Å_xyz": "N 0.00 0.00 0.00; Ga 0.24 -0.76 1.77; In -1.21 1.67 -0.24; In 2.09 0.63 -0.17; O 0.86 2.46 -0.66; O 0.66 -2.57 0.92; O 2.22 -0.19 1.72; O -0.94 -2.18 -1.51; O -0.14 0.84 2.85; O -1.57 -1.58 2.05; O -2.41 1.04 -1.93; O 2.86 -1.23 -1.09; In -1.61 -0.72 -2.89; In -1.40 -3.10 0.42; O -2.89 1.28 1.33", "formation_energy_eV": {"r²SCAN": 4.66, "HSE06": 4.73, "DD-PBE0": 4.74, "HISS": 4.82, "HSE06, relaxed": 4.73}}, {"charge": "−1", "starting_structures": "25", "it_is": "a nitride ion", "its_anions": [{"atom": "N", "its_metals_(and_how_many_O_each_has)": "Ga at 1.95 Å (5 O), In at 2.05 Å (4 O), In at 2.19 Å (5 O)", "Bader_charge_e": -1.5}], "from_the_chosen_site_Å": 0.24, "film's_change": {"furthest_move": "O by 0.60 Å", "move_over_0.5_Å": "1 O", "bonds_broken": "1 Ga–O"}, "atoms_within_3.5_Å_xyz": "N 0.00 0.00 0.00; Ga 0.23 -0.61 1.84; In -1.05 1.76 -0.01; In 2.05 0.76 -0.01; O 0.65 -2.50 1.11; O 0.97 2.66 -0.53; In -1.37 -0.65 -2.49; O 2.29 -0.20 1.81; O -1.05 -2.49 -1.44; O -1.54 -1.46 2.22; O -0.05 0.95 2.99; O -2.27 1.21 -1.81; Ga 2.22 -2.46 0.11; O 3.01 -1.15 -0.92; In -1.37 -3.05 0.63; O 0.24 0.40 -3.43", "its_own_atoms'_wavenumbers_cm⁻¹": [640, 470, 416], "highest_filled_Kohn–Sham_level,_where_it's_over_the_valence_edge_and_lies_at_the_defect,_from_the_conduction_edge_eV": {"r²SCAN": -0.39, "HSE06": -1.16, "DD-PBE0": -1.91, "HISS": -1.91, "HSE06, relaxed": -1.07}, "formation_energy_eV": {"r²SCAN": 4.8, "HSE06": 4.69, "DD-PBE0": 4.37, "HISS": 4.58, "HSE06, relaxed": 4.65}, "of_which_the_images'_correction_in_r²SCAN_eV": 0.07, "to_add_for_a_free_energy_eV": {"against": "1 bar of N₂ and 0.2 bar of O₂", "100 °C": -0.07}}], "between_the_charges'_forms_in_r²SCAN_Å": {"+1 and 0": 1.2, "+1 and −1": 1.0, "0 and −1": 0.2}, "levels_from_the_conduction_edge_eV": {"(+1/−1)": {"r²SCAN": 0.02, "HSE06": -0.09, "DD-PBE0": -0.43, "HISS": -0.5, "HSE06, relaxed": -0.12}, "(+1/0)": {"r²SCAN": -0.09, "HSE06": -0.14, "DD-PBE0": -0.5, "HISS": -0.75, "HSE06, relaxed": -0.16}, "(0/−1)": {"r²SCAN": 0.14, "HSE06": -0.04, "DD-PBE0": -0.37, "HISS": -0.25, "HSE06, relaxed": -0.08}}, "those_levels_over_the_valence_edge_eV": {"(+1/−1)": {"r²SCAN": 1.4, "HSE06": 2.3, "DD-PBE0": 2.74, "HISS": 2.87, "HSE06, relaxed": 2.32}, "(+1/0)": {"r²SCAN": 1.28, "HSE06": 2.25, "DD-PBE0": 2.67, "HISS": 2.62, "HSE06, relaxed": 2.29}, "(0/−1)": {"r²SCAN": 1.52, "HSE06": 2.35, "DD-PBE0": 2.8, "HISS": 3.12, "HSE06, relaxed": 2.36}}, "correlation_energy_U,_the_second_electron's_level_less_the_first's_eV": {"r²SCAN": 0.24, "HSE06": 0.1, "DD-PBE0": 0.13, "HISS": 0.51, "HSE06, relaxed": 0.07}, "stablest_of_these_charges_at_the_conduction_edge,_before_any_hop": {"r²SCAN": "0", "HSE06": "−1", "DD-PBE0": "−1", "HISS": "−1", "HSE06, relaxed": "−1"}, "those_methods_agree_on_it": false, "formation_energy_of_this_site's_bare_vacancy,_before_any_settling_elsewhere,_by_charge_eV": {"+2": {"r²SCAN": 2.64, "HSE06": 2.73, "DD-PBE0": 3.43, "HISS": 3.82, "HSE06, relaxed": 2.78}, "0": {"r²SCAN": 3.31, "HSE06": 3.11, "DD-PBE0": 3.16, "HISS": 3.6, "HSE06, relaxed": 3.11}}, "energy_of_filling_it_from_½N₂,_with_electrons_at_the_conduction_edge_eV": {"from charge 0 to −1": {"r²SCAN": 1.49, "HSE06": 1.57, "DD-PBE0": 1.21, "HISS": 0.98, "HSE06, relaxed": 1.54}, "from charge +2 to −1": {"r²SCAN": 2.17, "HSE06": 1.96, "DD-PBE0": 0.94, "HISS": 0.76, "HSE06, relaxed": 1.87}}, "note_on_the_runs": "A run of rough relaxations has up to four, with the time of all and the steps of the longest.", "run_times": ["rough r²SCAN relaxations of a search, in our DFT code, 26 runs (180 atoms): 64 to 1,595 s each on 4 vCPUs (AMD EPYC, Intel Xeon).", "relaxations with a learned potential, and not DFT, 2 runs (180 atoms): 7 to 10 s each on one shared H100.", "r²SCAN relaxation and single point, in our DFT code, 5 runs (180 atoms): 201 to 409 s each on 8 vCPUs (AMD EPYC, Intel Xeon).", "single points in HSE06, DD-PBE0, HISS, with the search for lower states, in our DFT code, 3 runs (180 atoms): 73 to 118 s each on one H100.", "HSE06 relaxation and single point, in our DFT code, 3 runs (180 atoms): 29 to 56 s each on one H100.", "r²SCAN force constants by finite differences, in our DFT code, 3 runs (180 atoms): 480 to 1,401 s each on 8 vCPUs (Intel Xeon).", "the molecule N₂ in each method, with its modes, in our DFT code (2 atoms): 376 s on 8 vCPUs (Intel Xeon).", "the molecule O₂ in each method, in our DFT code (2 atoms): 82 s on one H200.", "rough r²SCAN relaxations of a search, in our DFT code (180 atoms): 47 s on 8 vCPUs (AMD EPYC).", "single points in HSE06, DD-PBE0, HISS, with the search for lower states, in our DFT code (180 atoms): 2,782 s on 16 vCPUs (Intel Xeon).", "HSE06 relaxation and single point, in our DFT code (180 atoms): 962 s on 16 vCPUs (Intel Xeon).", "single points in r²SCAN, HSE06, DD-PBE0, HISS, with the search for lower states, in our DFT code (180 atoms): 8,134 s on 32 vCPUs (Intel Xeon).", "single points in HSE06, with the search for lower states, in our DFT code (180 atoms): 44 s on one H100."]}